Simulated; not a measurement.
{"material": "InAs₀.₀₆₂₅Sb₀.₉₃₇₅/Cd₀.₉₃₇₅Mg₀.₀₆₂₅Te on InSb(110)", "family": "junctions between semiconductors of different families", "design": {"substrate": "InSb", "face": "110", "first": "InAs0.0625Sb0.9375", "second": "Cd0.9375Mg0.0625Te"}, "junction": "InAs₀.₀₆₂₅Sb₀.₉₃₇₅/Cd₀.₉₃₇₅Mg₀.₀₆₂₅Te on InSb(110)", "substrate": "InSb", "face": "110", "method": "VASP. Each layer is strained to the substrate's lattice and relaxed in r²SCAN+rVV10. Its band edges are HSE06's, plus the shift that spin–orbit coupling gives the valence edge in r²SCAN. A superlattice of the two, relaxed in r²SCAN, lines them up. An alloy's conduction edge is the centre of its lowest unfolded valley. Its valence edge comes from the centre of its cell's three top levels, split again by the standard three-band formula, with its parents' calculated splitting under this strain and the cell's own strength of spin–orbit coupling.", "check_against_measurements": {"summary": "Against 14 measured junctions between families, the barrier for holes missed by 0.38 eV on average and by up to 0.75. Ten have germanium or its tin alloy as one side, six of them from one laboratory, and all ten steps came out too large in size. Only two join a III–V to a II–VI, and both came out about 0.2 eV too small. The other two, with silicon and copper chloride, came out 0.6 eV too small, and silicon-rich layers were left out of these rules after that was seen. Ten were measured on (001), where the offset depends on the interface's make-up, and all were calculated on (110). Barriers for electrons missed by 0.34 on average, their changes were no better than predicting none, and the gaps weren't scored.", "properties": {"barrier for holes": {"bar": "missed, with values 0.38 eV off on average against a bar of 0.34, though its error in a change is 0.17 where predicting no change has 0.49", "least_change_taken_as_resolved": "0.65 eV"}}, "failed": {"barrier for electrons": "an error in a change of 0.34 eV, against a bar of 0.17 and 0.33 for predicting no change"}}, "limits": "The atoms are at rest and the interfaces abrupt. Each layer is taken as coherent and uniform, whether or not it could be grown so. This method's gaps are mostly too small, by up to about 0.3 eV in cubic III–V compounds, 0.5 in cubic II–VI ones and 0.9 in ZnO, so it can close a narrow gap that is really open. Real interfaces between families mix and dope each other, which is left out. Against the centre of the top levels in cells of 256 atoms, in r²SCAN without spin–orbit coupling, an alloy's valence edge was mostly within 0.04 eV, but up to 0.12 too low in alloys of very unlike anions, whose highest, partly localised level lay up to 0.18 above it. The small cell also mixes the valleys, so the conduction edge can lie 0.3 eV above the cell's lowest level, and is then uncertain by about 0.1. A layer has next to no gap, so its conduction edge is in doubt.", "definition": "A barrier is the step in energy that a carrier meets in passing from the first layer into the second, as the mean of the superlattice's two interfaces. For electrons it is the second layer's conduction edge less the first's, and for holes the first layer's valence edge less the second's.", "barriers_eV": {"HSE06": {"electrons": 0.659, "holes": 0.798}, "HSE06 with spin–orbit coupling": {"electrons": 0.659, "holes": 0.746}}, "alignment_as_calculated": "of no ordinary type, since a layer has next to no gap", "first_layer": {"material": "InAs0.0625Sb0.9375", "cell": "one special quasirandom structure of 32 atoms", "unstrained_a_by_Vegards_law_A": 6.499, "mean_strain_in_plane_percent": 0.43, "strain_along_growth_axis_percent": -0.29, "mean_tensile_stress_in_plane_GPa": 0.4, "mean_bond_lengths_A": {"In–As": 2.692, "In–Sb": 2.829}, "band_gap_eV": {"HSE06": 0.163, "HSE06 with spin–orbit coupling": -0.047}, "HSE06_valleys_above_conduction_edge_eV": {"Γ": [0.0], "L": [0.82, 0.82, 0.88, 0.88], "Δ": [1.55, 1.55, 1.56], "X": [1.66, 1.66, 1.63]}, "splitting_of_top_two_valence_bands_from_its_parents_under_this_strain_eV": 0.033, "small_cells_own_highest_level_above_the_valence_edge_eV": -0.0, "structure_before_relaxing": {"cell_A": [[9.231, 0.0, 0.0], [0.0, 13.054, 0.0], [0.0, 0.0, 9.167]], "symbols": ["In", "As", "In", "Sb", "In", "Sb", "In", "Sb", "In", "Sb", "In", "Sb", "In", "Sb", "In", "Sb", "In", "Sb", "In", "Sb", "In", "Sb", "In", "Sb", "In", "Sb", "In", "Sb", "In", "Sb", "In", "Sb"], "positions_A": [[0.0, 0.0, 1.146], [0.0, 1.632, 3.438], [2.308, 3.264, 3.438], [2.308, 4.895, 1.146], [0.0, 0.0, 5.73], [0.0, 1.632, 8.021], [2.308, 3.264, 8.021], [2.308, 4.895, 5.73], [0.0, 6.527, 1.146], [0.0, 8.159, 3.438], [2.308, 9.79, 3.438], [2.308, 11.422, 1.146], [0.0, 6.527, 5.73], [0.0, 8.159, 8.021], [2.308, 9.79, 8.021], [2.308, 11.422, 5.73], [4.615, 0.0, 1.146], [4.615, 1.632, 3.438], [6.923, 3.264, 3.438], [6.923, 4.895, 1.146], [4.615, 0.0, 5.73], [4.615, 1.632, 8.021], [6.923, 3.264, 8.021], [6.923, 4.895, 5.73], [4.615, 6.527, 1.146], [4.615, 8.159, 3.438], [6.923, 9.79, 3.438], [6.923, 11.422, 1.146], [4.615, 6.527, 5.73], [4.615, 8.159, 8.021], [6.923, 9.79, 8.021], [6.923, 11.422, 5.73]]}, "structure_after_relaxing": {"cell_A": [[9.231, 0.0, 0.0], [0.0, 13.054, 0.0], [0.0, 0.0, 9.164]], "symbols": ["In", "As", "In", "Sb", "In", "Sb", "In", "Sb", "In", "Sb", "In", "Sb", "In", "Sb", "In", "Sb", "In", "Sb", "In", "Sb", "In", "Sb", "In", "Sb", "In", "Sb", "In", "Sb", "In", "Sb", "In", "Sb"], "positions_A": [[-0.0, 0.08, 1.242], [-0.0, 1.635, 3.437], [2.21, 3.176, 3.437], [2.292, 4.871, 1.166], [-0.0, 0.08, 5.631], [0.0, 1.63, 8.019], [2.303, 3.26, 8.019], [2.292, 4.871, 5.708], [0.0, 6.52, 1.145], [-0.0, 8.163, 3.437], [2.308, 9.789, 3.437], [2.288, 11.454, 1.162], [0.0, 6.52, 5.728], [0.0, 8.165, 8.019], [2.294, 9.813, 8.019], [2.288, 11.454, 5.712], [4.615, -0.004, 1.151], [4.615, 1.642, 3.437], [7.02, 3.176, 3.437], [6.939, 4.871, 1.166], [4.615, -0.004, 5.722], [4.615, 1.635, 8.019], [6.928, 3.26, 8.019], [6.939, 4.871, 5.708], [4.615, 6.496, 1.159], [4.615, 8.161, 3.437], [6.922, 9.789, 3.437], [6.943, 11.454, 1.162], [4.615, 6.497, 5.714], [4.615, 8.162, 8.019], [6.936, 9.813, 8.019], [6.943, 11.454, 5.712]]}}, "second_layer": {"material": "Cd0.9375Mg0.0625Te", "cell": "one special quasirandom structure of 32 atoms", "unstrained_a_by_Vegards_law_A": 6.523, "mean_strain_in_plane_percent": 0.06, "strain_along_growth_axis_percent": -0.06, "mean_tensile_stress_in_plane_GPa": 0.0, "mean_bond_lengths_A": {"Cd–Te": 2.827, "Mg–Te": 2.791}, "band_gap_eV": {"HSE06": 1.62, "HSE06 with spin–orbit coupling": 1.359}, "HSE06_valleys_above_conduction_edge_eV": {"Γ": [0.0], "L": [1.03, 1.03, 1.04, 1.04], "X": [1.7, 1.7, 1.69], "Δ": [1.71, 1.71, 1.72]}, "splitting_of_top_two_valence_bands_from_its_parents_under_this_strain_eV": 0.004, "small_cells_own_highest_level_above_the_valence_edge_eV": 0.001, "structure_before_relaxing": {"cell_A": [[9.231, 0.0, 0.0], [0.0, 13.054, 0.0], [0.0, 0.0, 9.222]], "symbols": ["Cd", "Te", "Cd", "Te", "Cd", "Te", "Cd", "Te", "Cd", "Te", "Cd", "Te", "Cd", "Te", "Cd", "Te", "Cd", "Te", "Cd", "Te", "Cd", "Te", "Cd", "Te", "Cd", "Te", "Cd", "Te", "Cd", "Te", "Mg", "Te"], "positions_A": [[0.0, 0.0, 1.153], [0.0, 1.632, 3.458], [2.308, 3.264, 3.458], [2.308, 4.895, 1.153], [0.0, 0.0, 5.763], [0.0, 1.632, 8.069], [2.308, 3.264, 8.069], [2.308, 4.895, 5.763], [0.0, 6.527, 1.153], [0.0, 8.159, 3.458], [2.308, 9.79, 3.458], [2.308, 11.422, 1.153], [0.0, 6.527, 5.763], [0.0, 8.159, 8.069], [2.308, 9.79, 8.069], [2.308, 11.422, 5.763], [4.615, 0.0, 1.153], [4.615, 1.632, 3.458], [6.923, 3.264, 3.458], [6.923, 4.895, 1.153], [4.615, 0.0, 5.763], [4.615, 1.632, 8.069], [6.923, 3.264, 8.069], [6.923, 4.895, 5.763], [4.615, 6.527, 1.153], [4.615, 8.159, 3.458], [6.923, 9.79, 3.458], [6.923, 11.422, 1.153], [4.615, 6.527, 5.763], [4.615, 8.159, 8.069], [6.923, 9.79, 8.069], [6.923, 11.422, 5.763]]}, "structure_after_relaxing": {"cell_A": [[9.231, 0.0, 0.0], [0.0, 13.054, 0.0], [0.0, 0.0, 9.219]], "symbols": ["Cd", "Te", "Cd", "Te", "Cd", "Te", "Cd", "Te", "Cd", "Te", "Cd", "Te", "Cd", "Te", "Cd", "Te", "Cd", "Te", "Cd", "Te", "Cd", "Te", "Cd", "Te", "Cd", "Te", "Cd", "Te", "Cd", "Te", "Mg", "Te"], "positions_A": [[-0.007, -0.007, 1.152], [-0.001, 1.628, 3.457], [2.308, 3.263, 3.458], [2.308, 4.901, 1.152], [-0.006, -0.007, 5.763], [-0.0, 1.632, 8.067], [2.308, 3.264, 8.067], [2.308, 4.901, 5.764], [-0.001, 6.533, 1.146], [-0.001, 8.16, 3.457], [2.308, 9.79, 3.458], [2.308, 11.422, 1.152], [-0.001, 6.532, 5.769], [-0.026, 8.182, 8.067], [2.308, 9.783, 8.067], [2.308, 11.423, 5.763], [4.622, -0.007, 1.152], [4.616, 1.628, 3.457], [6.923, 3.262, 3.458], [6.923, 4.897, 1.153], [4.622, -0.007, 5.763], [4.615, 1.632, 8.067], [6.923, 3.263, 8.067], [6.923, 4.897, 5.763], [4.616, 6.533, 1.146], [4.616, 8.16, 3.457], [6.923, 9.797, 3.456], [6.923, 11.4, 1.124], [4.616, 6.532, 5.769], [4.641, 8.182, 8.067], [6.923, 9.789, 8.064], [6.923, 11.401, 5.787]]}}, "superlattice_before_relaxing": {"cell_A": [[9.231, 0.0, 0.0], [0.0, 13.054, 0.0], [0.0, 0.0, 36.767]], "symbols": ["In", "As", "In", "Sb", "In", "Sb", "In", "Sb", "In", "Sb", "In", "Sb", "In", "Sb", "In", "Sb", "In", "Sb", "In", "Sb", "In", "Sb", "In", "Sb", "In", "Sb", "In", "Sb", "In", "Sb", "In", "Sb", "In", "As", "In", "Sb", "In", "Sb", "In", "Sb", "In", "Sb", "In", "Sb", "In", "Sb", "In", "Sb", "In", "Sb", "In", "Sb", "In", "Sb", "In", "Sb", "In", "Sb", "In", "Sb", "In", "Sb", "In", "Sb", "Cd", "Te", "Cd", "Te", "Cd", "Te", "Cd", "Te", "Cd", "Te", "Cd", "Te", "Cd", "Te", "Cd", "Te", "Cd", "Te", "Cd", "Te", "Cd", "Te", "Cd", "Te", "Cd", "Te", "Cd", "Te", "Cd", "Te", "Mg", "Te", "Cd", "Te", "Cd", "Te", "Cd", "Te", "Cd", "Te", "Cd", "Te", "Cd", "Te", "Cd", "Te", "Cd", "Te", "Cd", "Te", "Cd", "Te", "Cd", "Te", "Cd", "Te", "Cd", "Te", "Cd", "Te", "Cd", "Te", "Mg", "Te"], "positions_A": [[9.231, 0.08, 1.242], [9.231, 1.635, 3.437], [2.21, 3.176, 3.437], [2.292, 4.871, 1.166], [9.231, 0.08, 5.631], [0.0, 1.63, 8.019], [2.303, 3.26, 8.019], [2.292, 4.871, 5.708], [0.0, 6.52, 1.145], [9.231, 8.163, 3.437], [2.308, 9.789, 3.437], [2.288, 11.454, 1.162], [0.0, 6.52, 5.728], [0.0, 8.165, 8.019], [2.294, 9.813, 8.019], [2.288, 11.454, 5.712], [4.615, 13.05, 1.151], [4.615, 1.642, 3.437], [7.02, 3.176, 3.437], [6.939, 4.871, 1.166], [4.615, 13.05, 5.722], [4.615, 1.635, 8.019], [6.928, 3.26, 8.019], [6.939, 4.871, 5.708], [4.615, 6.496, 1.159], [4.615, 8.161, 3.437], [6.922, 9.789, 3.437], [6.943, 11.454, 1.162], [4.615, 6.497, 5.714], [4.615, 8.162, 8.019], [6.936, 9.813, 8.019], [6.943, 11.454, 5.712], [9.231, 0.08, 10.406], [9.231, 1.635, 12.601], [2.21, 3.176, 12.601], [2.292, 4.871, 10.33], [9.231, 0.08, 14.795], [0.0, 1.63, 17.183], [2.303, 3.26, 17.183], [2.292, 4.871, 14.872], [0.0, 6.52, 10.309], [9.231, 8.163, 12.601], [2.308, 9.789, 12.601], [2.288, 11.454, 10.326], [0.0, 6.52, 14.893], [0.0, 8.165, 17.183], [2.294, 9.813, 17.183], [2.288, 11.454, 14.876], [4.615, 13.05, 10.315], [4.615, 1.642, 12.601], [7.02, 3.176, 12.601], [6.939, 4.871, 10.33], [4.615, 13.05, 14.887], [4.615, 1.635, 17.183], [6.928, 3.26, 17.183], [6.939, 4.871, 14.872], [4.615, 6.496, 10.323], [4.615, 8.161, 12.601], [6.922, 9.789, 12.601], [6.943, 11.454, 10.326], [4.615, 6.497, 14.878], [4.615, 8.162, 17.183], [6.936, 9.813, 17.183], [6.943, 11.454, 14.876], [9.224, 13.047, 19.48], [9.229, 1.628, 21.786], [2.308, 3.263, 21.786], [2.308, 4.901, 19.48], [9.224, 13.047, 24.092], [9.23, 1.632, 26.396], [2.308, 3.264, 26.396], [2.308, 4.901, 24.092], [9.23, 6.533, 19.475], [9.23, 8.16, 21.786], [2.308, 9.79, 21.786], [2.308, 11.422, 19.481], [9.23, 6.532, 24.097], [9.205, 8.182, 26.395], [2.308, 9.783, 26.396], [2.308, 11.423, 24.092], [4.622, 13.047, 19.48], [4.616, 1.628, 21.786], [6.923, 3.262, 21.786], [6.923, 4.897, 19.481], [4.622, 13.047, 24.092], [4.615, 1.632, 26.396], [6.923, 3.263, 26.396], [6.923, 4.897, 24.091], [4.616, 6.533, 19.475], [4.616, 8.16, 21.786], [6.923, 9.797, 21.784], [6.923, 11.4, 19.453], [4.616, 6.532, 24.097], [4.641, 8.182, 26.395], [6.923, 9.789, 26.393], [6.923, 11.401, 24.115], [9.224, 13.047, 28.699], [9.229, 1.628, 31.005], [2.308, 3.263, 31.005], [2.308, 4.901, 28.7], [9.224, 13.047, 33.311], [9.23, 1.632, 35.615], [2.308, 3.264, 35.615], [2.308, 4.901, 33.311], [9.23, 6.533, 28.694], [9.23, 8.16, 31.005], [2.308, 9.79, 31.006], [2.308, 11.422, 28.7], [9.23, 6.532, 33.317], [9.205, 8.182, 35.615], [2.308, 9.783, 35.615], [2.308, 11.423, 33.311], [4.622, 13.047, 28.699], [4.616, 1.628, 31.005], [6.923, 3.262, 31.005], [6.923, 4.897, 28.701], [4.622, 13.047, 33.311], [4.615, 1.632, 35.615], [6.923, 3.263, 35.615], [6.923, 4.897, 33.31], [4.616, 6.533, 28.694], [4.616, 8.16, 31.005], [6.923, 9.797, 31.004], [6.923, 11.4, 28.672], [4.616, 6.532, 33.317], [4.641, 8.182, 35.615], [6.923, 9.789, 35.612], [6.923, 11.401, 33.334]]}, "superlattice_after_relaxing": {"cell_A": [[9.231, 0.0, 0.0], [0.0, 13.054, 0.0], [0.0, 0.0, 36.767]], "symbols": ["In", "As", "In", "Sb", "In", "Sb", "In", "Sb", "In", "Sb", "In", "Sb", "In", "Sb", "In", "Sb", "In", "Sb", "In", "Sb", "In", "Sb", "In", "Sb", "In", "Sb", "In", "Sb", "In", "Sb", "In", "Sb", "In", "As", "In", "Sb", "In", "Sb", "In", "Sb", "In", "Sb", "In", "Sb", "In", "Sb", "In", "Sb", "In", "Sb", "In", "Sb", "In", "Sb", "In", "Sb", "In", "Sb", "In", "Sb", "In", "Sb", "In", "Sb", "Cd", "Te", "Cd", "Te", "Cd", "Te", "Cd", "Te", "Cd", "Te", "Cd", "Te", "Cd", "Te", "Cd", "Te", "Cd", "Te", "Cd", "Te", "Cd", "Te", "Cd", "Te", "Cd", "Te", "Cd", "Te", "Cd", "Te", "Mg", "Te", "Cd", "Te", "Cd", "Te", "Cd", "Te", "Cd", "Te", "Cd", "Te", "Cd", "Te", "Cd", "Te", "Cd", "Te", "Cd", "Te", "Cd", "Te", "Cd", "Te", "Cd", "Te", "Cd", "Te", "Cd", "Te", "Cd", "Te", "Mg", "Te"], "positions_A": [[9.212, 0.079, 1.36], [9.229, 1.735, 3.455], [2.209, 3.281, 3.423], [2.285, 4.904, 1.118], [9.231, 0.164, 5.634], [0.0, 1.724, 8.01], [2.304, 3.353, 8.018], [2.293, 4.961, 5.705], [-0.003, 6.527, 1.228], [9.226, 8.275, 3.43], [2.31, 9.897, 3.425], [2.285, 11.514, 1.134], [0.001, 6.613, 5.712], [0.001, 8.255, 8.007], [2.296, 9.902, 8.02], [2.291, 11.542, 5.715], [4.642, 13.04, 1.235], [4.618, 1.746, 3.425], [7.023, 3.284, 3.433], [6.945, 4.897, 1.123], [4.615, 13.144, 5.707], [4.615, 1.726, 8.008], [6.927, 3.352, 8.021], [6.939, 4.964, 5.712], [4.617, 6.476, 1.27], [4.621, 8.27, 3.435], [6.922, 9.918, 3.399], [6.958, 11.467, 1.059], [4.616, 6.59, 5.702], [4.615, 8.252, 8.007], [6.935, 9.901, 8.012], [6.94, 11.542, 5.704], [9.23, 0.164, 10.385], [9.23, 1.73, 12.566], [2.21, 3.27, 12.601], [2.292, 4.965, 10.329], [9.23, 0.196, 14.761], [-0.001, 1.665, 17.17], [2.306, 3.265, 17.114], [2.287, 4.967, 14.874], [-0.0, 6.614, 10.301], [9.23, 8.254, 12.595], [2.309, 9.881, 12.604], [2.29, 11.543, 10.325], [-0.0, 6.628, 14.898], [0.0, 8.197, 17.225], [2.298, 9.805, 17.074], [2.285, 11.564, 14.868], [4.616, 13.142, 10.306], [4.615, 1.734, 12.591], [7.02, 3.27, 12.601], [6.938, 4.965, 10.33], [4.615, 13.16, 14.89], [4.615, 1.67, 17.227], [6.924, 3.265, 17.112], [6.943, 4.968, 14.873], [4.615, 6.59, 10.309], [4.615, 8.25, 12.585], [6.921, 9.882, 12.602], [6.941, 11.542, 10.321], [4.615, 6.586, 14.859], [4.615, 8.201, 17.172], [6.932, 9.804, 17.078], [6.945, 11.564, 14.869], [9.23, 13.029, 19.383], [9.23, 1.524, 21.776], [2.306, 3.158, 21.797], [2.313, 4.845, 19.504], [9.224, 12.965, 24.099], [9.23, 1.544, 26.409], [2.307, 3.178, 26.396], [2.307, 4.814, 24.092], [9.231, 6.513, 19.436], [9.23, 8.062, 21.811], [2.308, 9.686, 21.789], [2.31, 11.357, 19.488], [9.229, 6.444, 24.124], [9.201, 8.103, 26.411], [2.307, 9.7, 26.393], [2.306, 11.336, 24.085], [4.615, 13.037, 19.433], [4.616, 1.531, 21.812], [6.924, 3.157, 21.789], [6.917, 4.847, 19.5], [4.623, 12.956, 24.117], [4.615, 1.548, 26.412], [6.924, 3.178, 26.394], [6.924, 4.808, 24.087], [4.614, 6.538, 19.405], [4.616, 8.062, 21.8], [6.923, 9.691, 21.802], [6.92, 11.356, 19.496], [4.617, 6.444, 24.117], [4.644, 8.101, 26.411], [6.923, 9.707, 26.398], [6.925, 11.312, 24.122], [9.223, 12.971, 28.725], [9.227, 1.536, 31.047], [2.306, 3.173, 30.996], [2.307, 4.817, 28.698], [9.228, 12.944, 33.358], [9.231, 1.573, 35.656], [2.307, 3.243, 35.661], [2.312, 4.809, 33.299], [9.229, 6.45, 28.706], [9.229, 8.076, 31.017], [2.307, 9.705, 30.995], [2.306, 11.342, 28.697], [9.232, 6.428, 33.314], [9.217, 8.119, 35.604], [2.297, 9.802, 35.706], [2.308, 11.321, 33.309], [4.623, 12.964, 28.714], [4.617, 1.541, 31.021], [6.923, 3.177, 30.999], [6.923, 4.813, 28.698], [4.616, 12.946, 33.317], [4.616, 1.573, 35.603], [6.924, 3.244, 35.659], [6.917, 4.813, 33.301], [4.616, 6.451, 28.711], [4.616, 8.077, 31.026], [6.923, 9.713, 30.99], [6.925, 11.32, 28.668], [4.612, 6.449, 33.34], [4.622, 8.115, 35.657], [6.926, 9.731, 35.621], [6.92, 11.305, 33.327]]}, "run_times": ["r²SCAN+rVV10 relaxation of a strained layer in VASP, 2 runs (32 atoms): 1,356 to 1,655 s each on 16 vCPUs (AMD EPYC).", "r²SCAN and HSE06 levels of a strained layer in VASP, 2 runs (32 atoms): 2,937 to 5,041 s each on 16 vCPUs (AMD EPYC).", "r²SCAN levels of a strained layer, without and with spin–orbit coupling, in VASP, 2 runs (32 atoms): 997 to 1,412 s each on 16 vCPUs (AMD EPYC).", "r²SCAN relaxation of the superlattice in VASP (128 atoms): 6,278 s on 60 vCPUs (AMD EPYC)."]}